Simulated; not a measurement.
{"formula": "Sr2Eu2Bi2O", "space_group": "I4/mmm", "property": "plasma frequency and Fermi velocity", "method": {"name": "r²SCAN+rVV10", "program": "The DFT code and BoltzTraP2 26.3.1", "known_error": "In our tests on 28 metals, its plasma frequencies missed the measured ones by 13% in the median and were mostly too high, most of all in the magnets Fe and FeSn, at 1.7 and 2.6 times the measured."}, "notes": ["BoltzTraP2 interpolated the bands from 638 irreducible k-points. The sums over the Fermi surface are at 300 K, without spin–orbit coupling. The plasma frequency is Drude's, unscreened. All electrons are taken to have one mean free path λ, which isn't calculated. Correlations that make electrons heavier are left out.", "These are the figures of the magnetic order that is given, and can change much with that order.", "The remaining notes are on the crystal's structure and ground state.", "r²SCAN can make the volume of a compound of divalent Eu 5% too small."], "caution": "Some of these results are doubtful; see the notes after them.", "structure": {"cell": {"a": 4.928, "c": 17.328}, "sites": [["Sr", "4e", 0, 0, 0.1664], ["Eu", "4c", 0, 0.5, 0], ["Bi", "4e", 0, 0, 0.3632], ["O", "2a", 0, 0, 0]], "relaxed_in": "r²SCAN+rVV10", "starting_structure": "a calculated one, made by putting other elements into a structure from the Materials Project or the Crystallography Open Database and relaxing it with the learned potential PET-OMat"}, "values": {"plasma_frequency_eV": 0.41, "rms_fermi_velocity_1e5_m_per_s": 1.93, "resistivity_times_mean_free_path_1e-16_ohm_m2": 609, "lowest_plasma_frequency_eV": 0.29, "highest_plasma_frequency_eV": 0.45, "resistivity_times_mean_free_path_along_best_axis_1e-16_ohm_m2": 499, "resistivity_times_mean_free_path_along_worst_axis_1e-16_ohm_m2": null, "spin_polarisation_of_current_percent": 100}, "ground_state": {"method": "r²SCAN+rVV10", "program": "dft", "energy_above_hull_meV_per_atom": 0, "magnetic_order": "ferromagnetic", "kind_of_order_is_decided_in_this_method": false}, "notes_on_the_results": {"notes": ["The plasma frequency is 0.45 eV in the ab plane and 0.29 along c, with a root mean square of 0.41.", "The resistivity times λ is 499 × 10⁻¹⁶ Ω m² in the ab plane and 1100 along c, with a harmonic mean of 609. A product of over 999 isn't given as a value, since it is only rough, and the k-mesh's noise can make it far too low.", "The mean plasma frequency is 0.41 eV for the majority spin and 0.01 eV for the minority spin, which add in squares. In these sums the two spins have 0.05 and 0.00 states per eV and atom. With one relaxation time, the current's spin polarisation is 100%, in favour of the majority spin.", "r²SCAN+rVV10 puts europium's filled 4f states too high, so the real crystal may be a semiconductor, with no Fermi surface.", "In this method it has few carriers, whose number rests on a slight overlap of the bands, so these figures are only rough.", "The remaining notes are on the crystal's structure and ground state.", "The magnetic order is undecided, since the lowest states are too close to rank with confidence.", "r²SCAN puts europium's filled 4f states too high, which often closes a gap, and then makes its magnetic order unreliable. In that functional the crystal's electrons nearly fill whole bands, so the real one may well be a semiconductor.", "Spin–orbit coupling takes the ground state's density of states at the Fermi level from 0.07 to 0.20 per eV per atom.", "r²SCAN+rVV10 can choose the wrong magnetic order in a metal."]}, "run_times": {"this_property": ["r²SCAN+rVV10 single point with band energies, 7 runs (7 atoms, 392 k-points, spin-polarised): from 18 s (bands at 46 k-points) to 49 s (bands at 638 k-points) on 16 vCPUs (Intel Xeon), summing to 3.7 min.", "BoltzTraP2, band interpolation and Boltzmann transport, 4 runs (7 atoms, 17 bands): from 6 s (46 irreducible k-points) to 10 s (638 irreducible k-points) on 4 vCPUs (Intel Xeon), summing to 29 s.", "Together these used 61 vCPU-minutes."]}}